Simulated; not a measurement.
{"formula": "LiAuBr2", "space_group": "R-3m", "property": "effective masses", "method": {"name": "r²SCAN+rVV10 without spin–orbit coupling or phonons, as the bare bands' conductivity masses, averaged over each edge's carriers at 300 K", "program": "The DFT code and BoltzTraP2 26.3.1", "known_error": "In our tests against HSE06 with spin–orbit coupling, r²SCAN's mean masses were 8% off for the electrons of 12 semiconductors and 13% off for the holes of nine, which were mostly too light."}, "notes": ["A carrier's mass is the harmonic mean over directions.", "The distance to the next band is the least at one k-point, among the states within 0.1 eV of the edge.", "Spin–orbit coupling on its heavy atoms can change the masses markedly.", "Coordinates of k are in the reciprocal axes of the conventional cell.", "The remaining notes are on the crystal's structure and ground state.", "In our tests on compounds of Rh, Ir, Pd, Pt or Au with oxygen or a halogen, the gap in r²SCAN+rVV10 was typically 30 to 50% narrower than HSE06's, which may itself be too wide.", "With spin–orbit coupling a gap in r²SCAN+rVV10 is usually too narrow, so it needn't be nearer the real one than the gap without."], "values": {"electron_mass_mₑ": 0.42, "electron_masses_by_direction_mₑ": {"in the ab plane": 1.4, "along c": 0.18}, "electron_density_of_states_mass_mₑ": 0.7, "effective_density_of_conduction_states_at_300_K_per_cm3": 1.5e+19, "conduction_bottom_at": "Γ", "distance_to_the_next_conduction_band_eV": 3.35, "hole_mass_mₑ": 1.5, "hole_masses_by_direction_mₑ": {"in the ab plane": 1.7, "along c": 1.2}, "hole_density_of_states_mass_mₑ": 5.4, "effective_density_of_valence_states_at_300_K_per_cm3": 3.2e+20, "valence_top_at": "near k = (0, 0.1, 1.17)", "distance_to_the_next_valence_band_eV": 0.0}, "structure": {"cell": {"a": 3.886, "c": 23.036}, "sites": [["Li", "3a", 0, 0, 0], ["Au", "3b", 0, 0, 0.5], ["Br", "6c", 0, 0, 0.3955]], "relaxed_in": "r²SCAN+rVV10", "starting_structure": "a calculated one from the Alexandria database"}, "ground_state": {"method": "r²SCAN+rVV10", "program": "dft", "energy_above_hull_meV_per_atom": 85, "magnetic_order": "none"}, "run_times": {"this_property": ["r²SCAN+rVV10 single point with band energies, 7 runs (4 atoms, 100 k-points): from 4 s (bands at 1 k-point) to 13 s (bands at 245 k-points) on 4 vCPUs (Intel Xeon), summing to 66 s.", "BoltzTraP2, band interpolation and Boltzmann transport (4 atoms, 3 bands, 733 irreducible k-points): 36 s on 4 vCPUs (AMD EPYC).", "Together these used 6.8 vCPU-minutes."]}}